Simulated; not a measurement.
{"formula": "Rb2U3O8(TeO3)2", "space_group": "P-1", "property": "electronic permittivity and Born charges", "method": {"name": "HSE06 perturbation theory, with the ions held, on the structure from r²SCAN", "program": "dft", "known_error": "In our tests of HSE06 on 19 crystals without moments, the electronic permittivity was typically 2% from the measured one, and at worst 35% too low, but no tested crystal had Pa or a heavier actinide."}, "notes": ["The indices and the reflectance, at normal incidence, hold well below the gap and above the vibrations, and the polarisability is by Clausius and Mossotti's relation. A single permittivity is a mean over directions, and the single index and the reflectance follow from the mean electronic permittivity. The principal indices are listed lowest first, and the birefringence is their spread.", "Tensors have x along a and y in the plane of a and b, and a Born tensor is that of the atom at its site's listed position, with a row for each direction of the field. An element's sites are numbered in the structure's order.", "The structure's stability wasn't tested in HSE06.", "The values leave out spin–orbit coupling.", "The remaining notes are on the crystal's structure and ground state.", "Where empty 5f levels set the gap, that in r²SCAN can be far narrower than a hybrid functional's, and we haven't tested it against measurement.", "With spin–orbit coupling a gap in r²SCAN is usually too narrow, so it needn't be nearer the real one than the gap without."], "structure": {"cell": {"a": 7.016, "b": 7.211, "c": 8.219, "alpha": 106.64, "beta": 101.5, "gamma": 98.88}, "sites": [["Rb", "2i", 0.2971, 0.6139, 0.1681], ["U", "1a", 0, 0, 0], ["U", "2i", 0.3971, 0.8287, 0.765], ["Te", "2i", 0.1594, 0.3197, 0.4814], ["O", "2i", 0.0354, 0.7928, 0.7356], ["O", "2i", 0.0374, 0.2162, 0.9277], ["O", "2i", 0.1948, 0.5859, 0.4888], ["O", "2i", 0.3193, 0.9903, 0.0261], ["O", "2i", 0.3613, 0.2605, 0.3714], ["O", "2i", 0.3821, 0.0316, 0.6783], ["O", "2i", 0.395, 0.6108, 0.8372]], "relaxed_in": "r²SCAN", "starting_structure": "a measured one from the Crystallography Open Database"}, "values": {"electronic_permittivity": 3.29, "refractive_index": 1.81, "principal_refractive_indices": [1.67, 1.853, 1.912], "birefringence": 0.242, "reflectance_below_the_gap": 0.084, "electronic_polarisability_Å3_per_formula_unit": 39.3, "electronic_permittivity_tensor": [[3.63, -0.08, -0.02], [-0.08, 3.07, 0.33], [-0.02, 0.33, 3.18]], "born_charges_e": [{"site": "Rb", "mean": 1.32, "tensor": [[1.15, 0, -0.01], [-0.02, 1.56, -0.14], [0, -0.19, 1.24]]}, {"site": "U1", "mean": 5.45, "tensor": [[6.71, -0.36, -0.32], [-0.25, 5.08, 0.37], [-0.76, 0.2, 4.57]]}, {"site": "U2", "mean": 5.83, "tensor": [[6.37, 0.06, -0.27], [0.02, 5.5, 0.81], [0.17, 0.75, 5.61]]}, {"site": "Te", "mean": 3.54, "tensor": [[4.3, -0.52, 0.11], [-0.51, 3.04, 0.82], [-0.12, 1.28, 3.29]]}, {"site": "O1", "mean": -2.11, "tensor": [[-2.55, 0, -0.65], [-0.1, -0.8, -1.17], [-0.2, -0.65, -3.0]]}, {"site": "O2", "mean": -1.42, "tensor": [[-0.86, -0.06, 0.01], [-0.04, -2.53, 0.46], [0.02, 0.49, -0.89]]}, {"site": "O3", "mean": -2.0, "tensor": [[-1.85, 0.29, -0.33], [-0.03, -2.34, -0.61], [-0.04, -1.48, -1.81]]}, {"site": "O4", "mean": -2.7, "tensor": [[-4.28, -0.07, -0.15], [-0.14, -0.92, -0.99], [-0.36, -0.82, -2.9]]}, {"site": "O5", "mean": -2.18, "tensor": [[-3.96, 0.22, 1.62], [0.62, -0.83, -0.48], [1.09, -0.24, -1.73]]}, {"site": "O6", "mean": -1.48, "tensor": [[-0.83, 0.36, -0.21], [0.15, -2.59, 0.68], [-0.16, 0.81, -1.03]]}, {"site": "O7", "mean": -1.52, "tensor": [[-0.85, -0.12, 0.03], [0.16, -2.63, 0.43], [-0.03, -0.05, -1.07]]}]}, "ground_state": {"method": "r²SCAN", "program": "dft", "energy_above_hull_meV_per_atom": 0, "magnetic_order": "none"}, "run_times": {"this_property": ["HSE06 single point (21 atoms, 18 k-points): 2.8 min on 16 vCPUs (Intel Xeon).", "HSE06 DFPT permittivity and Born charges with their ground state (21 atoms, 18 k-points): 6.3 min on 32 vCPUs (Intel Xeon).", "Together these used 4.1 vCPU-hours."]}}